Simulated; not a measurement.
{"film": "amorphous In–Ga–Zn oxide (In:Ga:Zn = 4:1:1)", "defect": "an oxygen vacancy", "method": "Plane-wave PAW DFT in VASP 6.6.1, with the potentials In_d, Ga_d_GW, Zn, O and H, at 450 eV, in a periodic amorphous cell of about 72 metal atoms, made self-consistent at the one k-point (¼, ¼, ¼). Each run begins with a rough one in PBEsol, which in a charged cell gives a BRMIX warning, as it starts from neutral atoms. Every run is a single point at a structure that r²SCAN relaxed in our DFT code, in a cell that a learned potential had quenched. A defect's structure is a minimum from a search about one site. It needn't be the lowest there, nor its charge the stable one. The cell has one defect for about 100 O, and a uniform background cancels any charge. Its O are matched to the perfect film's by the least movement, which also names any vacant site, and a distance from the defect is from the nearest of that site and its H. The O K edge is the absorption of X-rays by one O's 1s electron, in the dipole approximation, as the mean of three polarisations. The cell is made self-consistent, without spin, with a whole 1s electron or half of one taken from that O and from the cell, in the meta-GGA r²SCAN or LAK. With that density held, the empty levels are found at four special k-points. A line's energy is its level, plus the cost in total energy of the whole hole in the same functional, plus one constant for each method, which puts crystalline ZnO's highest peak at 537.6 eV, the median of seven published spectra, which span 1.1 eV. Lines are Gaussians, 1 eV wide at half height, and there are no vibrations or excitations of a second electron. Everything is for 528 to 548 eV. The edge is where the cross-section first reaches 0.25 Mb, the mean energy is weighted by it, and a peak is a maximum that stands out by 3% of the highest. An initial-state shift is the depth of r²SCAN's 1s level with no hole, less the mean in the perfect cell. For that, the levels of the half of the atoms that lie furthest from the defect are aligned with the perfect cell's. The O is the hydroxyl's, or at a vacancy the one within 4 Å whose level the vacancy changes most, up or down. It's compared with the O at the same site of the perfect film. A film's spectrum would be the mean over all its O. The initial-state shifts aren't corrected for the charged defect's periodic images or background. In, Ga and Zn count as bonded to O within 2.65, 2.35 and 2.5 Å, and to H within 2.45, 2.2 and 2.25, and H to O within 1.3.", "film's_making": "The film is modelled by 7 cubic, periodic and stoichiometric cells of 174 atoms, with no surface and no hydrogen of their own. A learned potential cooled each from a melt, at 10 K/ps from 1,900 to 700 K, at no pressure. 1 more of this film's cells was dropped for beginning to crystallise. r²SCAN relaxed the cells to zero pressure, though a cube keeps a shear stress of about 1 GPa, and aged them: it put a vacancy (neutral, and +2) or a proton at each O, or a hydride beside each metal atom, relaxed, undid that and relaxed again, and kept any form that was over 0.04 eV lower with no O–O or metal–metal bond. A wider search can still find lower ones. A sputtered or ALD film isn't made so, and its structure may differ.", "known_errors": "At three sites in r²SCAN with a whole hole, a 3×3×3 mesh in place of the four k-points changed the cross-section by 1% on average, and moved the edge and peaks by at most 0.1 eV, though a faint peak can come or go. No larger cell was tried, and no second code has repeated a spectrum.", "lab_check": "Six measured peaks of crystalline β-Ga₂O₃, In₂O₃ and Mg(OH)₂ were compared with our nearest ones. On the scale that we had fixed beforehand, from the highest peaks of ZnO and MgO, r²SCAN's with a whole hole were 1.0 eV off on average, or 30% of the peaks' spacing, which misses our bar of 15%. That matched different peaks of MgO, so after seeing the spectra we set the scale here on ZnO alone. On it the miss is 0.5 eV (15%) with a whole hole in either functional, which is no fresh test. Half a hole does as well on the oxides, but gives no separate first peak in the hydroxide. The heights weren't checked, and we found no measured spectrum of a film like these or of a defect.", "series": "O K edges: oxygen vacancies in amorphous In–Ga–Zn oxide (In:Ga:Zn = 4:1:1)", "cell": {"name": "cell 7, site 164", "atoms_with_no_defect": "In48 Ga12 Zn12 O102", "side_Å": 13.24, "film's_density_g/cm³": 6.37}, "charge": "+2", "metals_about_the_vacant_site_in_the_perfect_film": "In2GaZn", "atoms_within_4_Å_of_the_defect_or_described_below,_by_their_numbers_in_this_cell,_xyz_in_Å": "the vacant site: 0.00 0.00 0.00; O 78: 0.44 -0.96 1.69; Zn 60: -0.33 0.84 1.99; Ga 58: 1.94 -1.01 0.69; O 148: -2.00 0.77 1.01; In 37: -2.24 -1.08 0.08; In 8: 1.10 2.08 -0.84; O 97: 2.45 0.50 -0.35; O 89: -1.04 -1.88 -1.43; O 160: 0.97 2.11 1.51; O 92: -0.97 2.76 -1.05; O 147: 2.07 -2.21 -0.73; Ga 50: -2.44 2.06 -0.21; Zn 69: 0.48 -3.19 -1.24; O 103: -1.97 -2.51 1.59; O 153: -3.16 0.81 -1.45; O 127: 1.53 -0.77 -3.33; O 144: 1.30 1.96 -2.93; In 13: -0.72 -1.91 3.23; Ga 49: -1.51 -1.60 -3.17; O 128: -1.20 0.22 3.69; In 28: 3.21 -0.60 -2.14; O 111: -1.06 0.06 -3.85", "about_this_form": ["A wider search in r²SCAN has since found a lower form at this site and charge.", "The perfect film here is a lower form of the cell, to which the search for this defect led.", "The film doesn't go back once this defect is undone, so its changes include a lasting rearrangement."], "O": "atom 89", "is": "the most changed O within 4 Å", "neighbours_(and_how_many_O_each_metal_has)": "Ga at 1.83 Å (4 O), Zn at 2.02 Å (4 O), In at 2.09 Å (5 O)", "from_the_defect_Å": 2.58, "in_the_perfect_film": "Ga at 1.81 Å (4 O), Zn at 1.96 Å (4 O), In at 2.11 Å (6 O)", "moved_from_there_Å": 0.32, "initial-state_shift_in_r²SCAN_eV": 0.21, "of_which_the_change_from_the_perfect_film_eV": 0.35, "absorption_in_the_perfect_film": {"cross-section_in_Mb_at_every_0.5_eV_from_528_eV": {"r²SCAN, whole hole": "0.00 0.00 0.00 0.00 0.00 0.01 0.04 0.10 0.20 0.39 0.63 0.75 0.83 0.88 0.84 0.82 0.87 0.96 0.98 0.95 0.86 0.77 0.74 0.72 0.63 0.54 0.46 0.39 0.32 0.28 0.24 0.24 0.25 0.25 0.24 0.25 0.27 0.28 0.29 0.32 0.36", "r²SCAN, half a hole": "0.00 0.00 0.00 0.00 0.01 0.04 0.07 0.12 0.22 0.38 0.52 0.61 0.70 0.80 0.84 0.84 0.86 0.99 1.11 1.17 1.15 1.07 1.03 0.97 0.86 0.76 0.66 0.52 0.43 0.35 0.33 0.33 0.31 0.30 0.29 0.30 0.31 0.30 0.32 0.35 0.38", "LAK, whole hole": "0.00 0.00 0.00 0.00 0.00 0.02 0.05 0.10 0.20 0.39 0.61 0.73 0.84 0.88 0.83 0.83 0.88 0.94 0.93 0.90 0.84 0.77 0.72 0.69 0.59 0.51 0.44 0.37 0.30 0.26 0.24 0.24 0.25 0.25 0.24 0.24 0.26 0.28 0.29 0.32 0.35"}, "peaks_in_eV_(and_Mb)": {"r²SCAN, whole hole": "534.4 (0.88), 536.8 (0.98)", "r²SCAN, half a hole": "537.7 (1.17)", "LAK, whole hole": "534.4 (0.88), 536.6 (0.95)"}, "edge_eV": {"r²SCAN, whole hole": 532.17, "r²SCAN, half a hole": 532.12, "LAK, whole hole": 532.15}, "mean_energy_eV": {"r²SCAN, whole hole": 538.27, "r²SCAN, half a hole": 538.64, "LAK, whole hole": 538.24}}, "absorption_with_the_defect": {"cross-section_in_Mb_at_every_0.5_eV_from_528_eV": {"r²SCAN, whole hole": "0.00 0.00 0.00 0.00 0.00 0.02 0.08 0.17 0.30 0.50 0.71 0.78 0.86 0.93 0.93 0.95 0.95 0.94 1.03 1.01 0.78 0.54 0.45 0.44 0.41 0.40 0.37 0.33 0.28 0.25 0.25 0.27 0.30 0.32 0.32 0.34 0.38 0.39 0.37 0.36 0.38", "r²SCAN, half a hole": "0.00 0.00 0.00 0.00 0.02 0.04 0.09 0.17 0.30 0.50 0.60 0.63 0.74 0.88 0.99 1.03 1.00 1.07 1.28 1.35 1.13 0.83 0.68 0.62 0.60 0.56 0.48 0.38 0.33 0.32 0.33 0.35 0.36 0.35 0.35 0.40 0.43 0.42 0.39 0.40 0.44", "LAK, whole hole": "0.00 0.00 0.00 0.00 0.01 0.03 0.09 0.18 0.31 0.51 0.71 0.77 0.87 0.95 0.93 0.95 0.96 0.94 0.97 0.94 0.73 0.51 0.43 0.42 0.39 0.37 0.35 0.31 0.27 0.24 0.25 0.26 0.30 0.32 0.31 0.33 0.38 0.39 0.36 0.36 0.38"}, "peaks_in_eV_(and_Mb)": {"r²SCAN, whole hole": "537.2 (1.05), 546.3 (0.40)", "r²SCAN, half a hole": "537.4 (1.36), 546.0 (0.43)", "LAK, whole hole": "537.1 (0.98), 546.3 (0.39)"}, "edge_eV": {"r²SCAN, whole hole": 531.83, "r²SCAN, half a hole": 531.84, "LAK, whole hole": 531.79}, "mean_energy_eV": {"r²SCAN, whole hole": 538.23, "r²SCAN, half a hole": 538.51, "LAK, whole hole": 538.17}}, "change_from_the_perfect_film_eV": {"edge": {"r²SCAN, whole hole": -0.34, "r²SCAN, half a hole": -0.27, "LAK, whole hole": -0.36}, "mean energy": {"r²SCAN, whole hole": -0.04, "r²SCAN, half a hole": -0.13, "LAK, whole hole": -0.07}}, "run_times": ["r²SCAN ground state, with core levels and field gradients, in VASP, 2 runs (173 to 174 atoms): 690 to 695 s each on 16 vCPUs (AMD EPYC, Intel Xeon).", "r²SCAN single point with a core hole, and its absorption at that density, in VASP, 2 runs (173 to 174 atoms): 2,732 to 3,290 s each on 16 vCPUs (AMD EPYC, Intel Xeon).", "r²SCAN single point with half a core hole, and its absorption at that density, in VASP, 2 runs (173 to 174 atoms): 2,177 to 2,957 s each on 16 vCPUs (AMD EPYC).", "LAK single point with a core hole, and its absorption at that density, in VASP, 2 runs (173 to 174 atoms): 2,864 to 2,905 s each on 16 vCPUs (AMD EPYC).", "LAK ground state, with core levels and field gradients, in VASP, 2 runs (173 to 174 atoms): 755 to 864 s each on 16 vCPUs (AMD EPYC)."]}